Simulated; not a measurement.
{"formula": "MnCo5Al4", "space_group": "P4/mmm", "property": "plasma frequency and Fermi velocity", "method": {"name": "r²SCAN", "program": "The DFT code and BoltzTraP2 26.3.1", "known_error": "In our tests on 28 metals, its plasma frequencies missed the measured ones by 13% in the median and were mostly too high, most of all in the magnets Fe and FeSn, at 1.7 and 2.6 times the measured."}, "notes": ["BoltzTraP2 interpolated the bands from 455 irreducible k-points. The sums over the Fermi surface are at 300 K, without spin–orbit coupling. The plasma frequency is Drude's, unscreened. All electrons are taken to have one mean free path λ, which isn't calculated. Correlations that make electrons heavier are left out.", "These are the figures of the magnetic order that is given, and can change much with that order.", "The remaining notes are on the crystal's structure and ground state.", "r²SCAN puts the magnetic metals Cr, Fe and Co too low in energy beside many of their compounds, so one that has been made can seem unstable, most of all where that element is among its competing phases.", "r²SCAN can give a metal moments that are too large, or that the real one lacks, and can choose the wrong order."], "caution": "The crystal's structure or ground state is in some doubt; see the notes after the results.", "values": {"plasma_frequency_eV": 3.24, "rms_fermi_velocity_1e5_m_per_s": 4.24, "resistivity_times_mean_free_path_1e-16_ohm_m2": 23.2, "lowest_plasma_frequency_eV": 2.54, "highest_plasma_frequency_eV": 3.54, "resistivity_times_mean_free_path_along_best_axis_1e-16_ohm_m2": 19.5, "resistivity_times_mean_free_path_along_worst_axis_1e-16_ohm_m2": 38.1, "spin_polarisation_of_current_percent": 10}, "structure": {"cell": {"a": 2.844, "c": 14.126}, "sites": [["Mn", "1a", 0, 0, 0], ["Co", "1d", 0.5, 0.5, 0.5], ["Co", "2h", 0.5, 0.5, 0.1012], ["Co", "2h", 0.5, 0.5, 0.3014], ["Al", "2g", 0, 0, 0.1986], ["Al", "2g", 0, 0, 0.4001]], "relaxed_in": "r²SCAN", "starting_structure": "a calculated one from the Alexandria database"}, "ground_state": {"method": "r²SCAN", "program": "dft", "energy_above_hull_meV_per_atom": 16, "magnetic_order": "ferrimagnetic", "kind_of_order_is_decided_in_this_method": false}, "notes_on_the_results": {"notes": ["The plasma frequency is 3.54 eV in the ab plane and 2.54 along c, with a root mean square of 3.24.", "The resistivity times λ is 19.5 × 10⁻¹⁶ Ω m² in the ab plane and 38.1 along c, with a harmonic mean of 23.2.", "The mean plasma frequency is 2.40 eV for the majority spin and 2.17 eV for the minority spin, which add in squares. In these sums the two spins have 0.19 and 0.07 states per eV and atom, with root-mean-square velocities of 3.66 and 5.54 × 10⁵ m/s. With one relaxation time, the current's spin polarisation is 10%, in favour of the majority spin.", "The remaining notes are on the crystal's structure and ground state.", "The magnetic order is undecided, since the lowest states are too close to rank with confidence."]}, "run_times": {"this_property": ["r²SCAN single point with band energies, 5 runs (10 atoms, 784 k-points, spin-polarised): from 12 s (bands at 84 k-points) to 27 s (bands at 455 k-points) on 16 vCPUs (AMD EPYC), summing to 95 s.", "BoltzTraP2, band interpolation and Boltzmann transport, 3 runs (10 atoms, 19 bands): from 7 s (84 irreducible k-points) to 9 s (455 irreducible k-points) on 4 vCPUs (Intel Xeon), summing to 24 s.", "Together these used 27 vCPU-minutes."]}}